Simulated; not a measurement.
{"reaction": "GeH3(OH) → GeH2(OH) + H", "what": "Loss of H from hydroxygermane as a radical, in the gas", "ligands": {"OH": "hydroxo"}, "about": "Each species is calculated as one uncharged molecule in vacuum, in its lowest form found, whatever its form in a real solid, liquid or vapour. Molecules are chosen to fill series, and some have never been made.", "series": ["Loss of H from MH3(OH) as a radical, in the gas", "Loss of X from Ge(OH)X3 as a radical, in the gas", "Loss of H from GeH3Z as a radical, in the gas"], "method": {"program": "The DFT code, in Gaussian basis sets, with all electrons and scalar relativity (X2C).", "structures": "Shapes, conformers and spins were searched with the learned potential OrbMol-v2. The lowest few of each spin were then relaxed in PBE0-D3(BJ), which also gave the harmonic vibrations. That used x2c-TZVPPall on C and H, and the energies' basis on other atoms.", "energies": "Single points on those structures, each with a search for lower electronic states, in x2c-TZVPPall (quadruple zeta from K on) with added diffuse functions, and with no counterpoise correction. Open shells are unrestricted, and so is a singlet where that lowers it. Each species has the spin that is lowest in ωB97M-V, which is the main method. ωB97M(2) is a double hybrid.", "CCSD(T)": "On restricted Hartree–Fock orbitals, in x2c-TZVPPall, plus MP2's change on going to x2c-QZVPPall with added diffuse functions. Hf to Hg instead have cc-pwCVTZ-PP and cc-pwCVQZ-PP, with core potentials. The valence is correlated, with any shells just under it, and the rest is frozen. It isn't extrapolated to a complete basis.", "thermal_terms": "An ideal gas at 1 bar, of rigid rotors with PBE0-D3(BJ)'s unscaled harmonic vibrations. The entropy of modes under about 100 cm⁻¹ is damped by Grimme's formula. Only one conformer counts, so entropies and free energies of floppy molecules are rough. All the methods share these terms, and the spin–orbit shift.", "charges_and_bond_orders": "Intrinsic charges and spin populations come from the DFT code's own form of intrinsic atomic orbitals, and bond orders are Wiberg–Mayer indices in similar orbitals.", "spin_orbit_coupling": "Only degenerate radicals' first-order lowering is counted, from their PBE0 orbitals, or for a free atom from the DFT code's built-in PBE atom."}, "check_against_measurements": "On 36 measured main-group bond enthalpies (nearly all to H, halogens or alkyls, and none of them to Ga or In), ωB97M-V is off by a mean of 10 kJ/mol (3.1%), and passes the marks that were set beforehand. Its changes between like molecules are 18% off, and 40 of the 40 clear ones have the right sign. The other methods' mean errors are PBE0-D3(BJ) 4.7% on 39, r²SCAN-D4 5.4% on 39, ωB97M(2) 3.3%, CCSD(T) 3.3% on 38. Cases that the two ωB97M functionals were probably fitted to don't count for those.", "check_of_the_search": "Of 139 random reactions that were searched again, with 2.5 times the effort and other random starts, 0 of 263 species and 2 of 32 saddles came out over 4 kJ/mol lower. The largest fall in a barrier was 41 kJ/mol (13%). The reaction enthalpies moved by a mean of 0.1 kJ/mol (0.04%). That leaves out 1 whose repeat hadn't ended.", "products_less_reactants": {"enthalpy_at_298_K_kJ_per_mol": {"ωB97M-V": 343.0, "PBE0-D3(BJ)": 333.0, "r²SCAN-D4": 333.2, "ωB97M(2)": 349.2, "CCSD(T)": 352.2}, "agreement": "The 5 values agree on its sign. They span 19 kJ/mol, or 6% of ωB97M-V's.", "its_parts_kJ_per_mol": {"ωB97M-V electronic energy": 361.6, "spin–orbit shift": 0.0, "PBE0-D3(BJ) zero-point energy": -24.1, "heating to 298 K": 5.4}, "PBE0-D3(BJ)_entropy_at_298_K_J_per_mol_K": 119, "ωB97M-V_Gibbs_energy_at_1_bar_kJ_per_mol": {"298 K": 308, "500 K": 283, "700 K": 257}, "D3(BJ)_dispersion's_part_of_PBE0's_value_kJ_per_mol": 1.0}, "the_broken_bond_in_PBE0-D3(BJ)": {"ligand": "H", "distances_Å": {"Ge–H": 1.532}, "bond_order": 0.93, "relaxed_force_constant_N_per_m": 265, "ligand's_intrinsic_charge_e": -0.12, "ligand's_Bader_charge_e": -0.35, "electronic_energy_to_part_the_unrelaxed_fragments_kJ_per_mol": 352, "their_relaxation_afterwards_kJ_per_mol": {"the rest": -1, "the ligand": 0}}, "ceilings_on_the_rate": {"method": "A rough ceiling, as no path was searched: the equilibrium constant, times the rate at which the two products would rejoin if every collision of hard spheres 5 Å across did so, and at most kT/h. A barrier to rejoining, a change of spin or the need to line up makes the real rate lower, perhaps by powers of ten. It's the forward rate alone, in the high-pressure limit, so a small molecule at a reactor's pressure can be far slower, and a surface far faster. The rates aren't checked against measurements, and an error of 10 kJ/mol changes one 8-fold at 300 °C. The methods share their entropies, whose error can be tenfold too, and isn't in the spread.", "200 °C": {"log10_of_the_rate_per_s": {"ωB97M-V": -21.0, "PBE0-D3(BJ)": -19.9, "r²SCAN-D4": -19.9, "ωB97M(2)": -21.7, "CCSD(T)": -22.0}, "spread_across_methods_in_powers_of_ten": 2.1, "in_ωB97M-V": {"set_by": "the products' parting", "ΔH_kJ_per_mol": 345, "log10_of_the_prefactor_of_exp(−ΔH/RT)_per_s": 17.1}}, "300 °C": {"log10_of_the_rate_per_s": {"ωB97M-V": -14.4, "PBE0-D3(BJ)": -13.5, "r²SCAN-D4": -13.5, "ωB97M(2)": -15.0, "CCSD(T)": -15.2}, "spread_across_methods_in_powers_of_ten": 1.8, "in_ωB97M-V": {"set_by": "the products' parting", "ΔH_kJ_per_mol": 346, "log10_of_the_prefactor_of_exp(−ΔH/RT)_per_s": 17.2}}, "400 °C": {"log10_of_the_rate_per_s": {"ωB97M-V": -9.7, "PBE0-D3(BJ)": -8.9, "r²SCAN-D4": -9.0, "ωB97M(2)": -10.2, "CCSD(T)": -10.4}, "spread_across_methods_in_powers_of_ten": 1.5, "in_ωB97M-V": {"set_by": "the products' parting", "ΔH_kJ_per_mol": 347, "log10_of_the_prefactor_of_exp(−ΔH/RT)_per_s": 17.2}}}, "species": [{"species": "GeH3(OH)", "name": "hydroxygermane", "formula": "H4GeO", "spin": "singlet", "starts_relaxed": {"by the learned potential": 24, "by DFT, until clearly higher": 3}, "in_PBE0-D3(BJ)": {"bonds_to_the_centre": [{"ligand": "H", "count": 2, "distances_Å": {"Ge–H": 1.532}, "bond_order": 0.93, "relaxed_force_constant_N_per_m": 265, "ligand's_intrinsic_charge_e": -0.12}, {"ligand": "H", "count": 1, "distances_Å": {"Ge–H": 1.521}, "bond_order": 0.96, "relaxed_force_constant_N_per_m": 279, "ligand's_intrinsic_charge_e": -0.09}, {"ligand": "OH", "count": 1, "distances_Å": {"Ge–O": 1.78}, "bond_order": 0.81, "relaxed_force_constant_N_per_m": 380, "ligand's_intrinsic_charge_e": -0.44}], "angles_degrees": {"H–Ge–H": [110, 112], "H–Ge–O": [104, 110]}, "centre's_charge_e": {"intrinsic": 0.76, "Bader": 1.68}, "dipole_moment_D": 1.49, "highest_filled_level_eV": -8.44, "orbital_gap_eV": 7.97, "zero_point_energy_kJ_per_mol": 96.1, "entropy_at_298_K_J_per_mol_K": 272, "strongest_harmonic_infrared_bands_[cm⁻¹,km/mol]": [[159, 90], [695, 122], [872, 110], [2136, 241], [2191, 94]], "atoms_Å": "Ge 0.000 0.000 0.000; H 0.223 -1.079 -1.064; H 0.047 1.397 -0.600; H -1.320 -0.255 0.734; O 1.348 -0.016 1.163; H 1.429 -0.851 1.625"}}, {"species": "GeH2(OH)", "name": "dihydrido(hydroxo)germanium", "formula": "H3GeO", "spin": "doublet", "⟨S²⟩_in_ωB97M-V": 0.752, "starts_relaxed": {"by the learned potential": 24, "by DFT, until clearly higher": 3}, "in_PBE0-D3(BJ)": {"bonds_to_the_centre": [{"ligand": "H", "count": 1, "distances_Å": {"Ge–H": 1.538}, "bond_order": 0.95, "relaxed_force_constant_N_per_m": 252, "ligand's_intrinsic_charge_e": -0.08}, {"ligand": "H", "count": 1, "distances_Å": {"Ge–H": 1.55}, "bond_order": 0.93, "relaxed_force_constant_N_per_m": 237, "ligand's_intrinsic_charge_e": -0.1}, {"ligand": "OH", "count": 1, "distances_Å": {"Ge–O": 1.783}, "bond_order": 0.92, "relaxed_force_constant_N_per_m": 373, "ligand's_intrinsic_charge_e": -0.41}], "angles_degrees": {"H–Ge–H": [112], "H–Ge–O": [103, 109]}, "centre's_charge_e": {"intrinsic": 0.59, "Bader": 1.26}, "centre's_intrinsic_spin_population": 0.79, "dipole_moment_D": 1.37, "highest_filled_level_eV": -6.14, "orbital_gap_eV": 3.39, "zero_point_energy_kJ_per_mol": 72.1, "entropy_at_298_K_J_per_mol_K": 276, "strongest_harmonic_infrared_bands_[cm⁻¹,km/mol]": [[672, 87], [931, 81], [2009, 109], [2094, 160], [3907, 83]], "atoms_Å": "Ge 0.000 0.000 0.000; H 1.443 0.025 -0.532; H -1.032 -0.260 -1.127; O -0.241 1.651 0.628; H -1.163 1.851 0.798"}}, {"species": "H", "name": "hydrogen atom", "formula": "H", "smiles": "[H]", "spin": "doublet", "⟨S²⟩_in_ωB97M-V": 0.75}], "run_times": ["search over shapes, conformers and spins, with the learned potential OrbMol-v2, 2 runs (5 to 6 atoms): 17 to 37 s each on 4 vCPUs (AMD EPYC).", "PBE0-D3(BJ) relaxations and vibrations, in the DFT code, 3 runs (1 to 6 atoms): 4 to 98 s each on 4 vCPUs (AMD EPYC, Intel Xeon).", "single points in four functionals, with PBE0's charges and bond orders, in the DFT code, 3 runs (1 to 6 atoms): 7 to 36 s each on 4 vCPUs (AMD EPYC, Intel Xeon).", "CCSD(T) in a triple-zeta basis, and MP2 in a quadruple-zeta one, in the DFT code (6 atoms): 6 s on 8 vCPUs (AMD EPYC).", "CCSD(T) in a triple-zeta basis, and MP2 in a quadruple-zeta one, in the DFT code, 2 runs (1 to 5 atoms): 2 to 18 s each on 4 vCPUs (AMD EPYC).", "PBE0-D3(BJ) single points of the two unrelaxed fragments, in the DFT code (5 atoms): 6 s on 4 vCPUs (AMD EPYC)."]}